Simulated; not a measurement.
{"formula": "Rb2NaPu3O12", "space_group": "R-3m", "property": "refractive index and optical absorption", "method": {"name": "r²SCAN by independent particles, moved to HSE06's gap, without excitons, local fields, phonons or spin–orbit coupling", "program": "dft", "known_error": "We have no test on magnets, and in our tests on 54 other crystals with direct gaps over 1.2 eV, it missed the refractive index measured below the gap by 3% on average."}, "notes": ["Spin–orbit coupling, which is left out, splits a partly filled f shell, and may change the gap and this spectrum markedly.", "The onsets share the error of HSE06's gap. We have no test on such magnets, and in our tests on four magnetic dioxides of actinides HSE06 missed the measured gap by 0.3 eV on average.", "The remaining notes are on the crystal's structure and ground state.", "A partly filled 5f shell has several states in r²SCAN, and a calculation can end in one that is up to 0.1 eV per atom above the lowest, with another gap and another ranking of the magnetic orders.", "r²SCAN puts the filled 5f levels of plutonium too high and the empty ones too low, so the real gap may be much wider than r²SCAN's, as it was by 1.5 to 2 eV in our tests of three dioxides.", "With spin–orbit coupling a gap in r²SCAN is usually too narrow, so it needn't be nearer the real one than the gap without.", "r²SCAN can choose the wrong magnetic order, or give one to a crystal that really has none."], "caution": "Some of these results are doubtful; see the notes after them.", "values": {"refractive_index_at_long_wavelengths": 2.14, "electronic_permittivity": 4.59, "refractive_index_at_589_nm": 2.32, "refractive_index_at_589_nm_by_polarisation": {"across c": 2.44, "along c": 2.07}, "birefringence_at_long_wavelengths": 0.202, "birefringence_at_589_nm": 0.372, "abbe_number": null, "onset_of_direct_absorption_at_1_per_μm_eV": 2.87, "onset_above_band_gap_eV": 0.4, "onset_of_direct_absorption_at_10_per_μm_eV": 3.02, "direct_absorption_at_589_nm_per_μm": 0, "efficiency_of_an_ideal_solar_cell_0.5_μm_thick_by_direct_absorption_percent": 6.1}, "structure": {"cell": {"a": 7.973, "c": 17.288}, "sites": [["Rb", "6c", 0, 0, 0.3823], ["Na", "3a", 0, 0, 0], ["Pu", "9d", 0.5, 0, 0.5], ["O", "18h", 0.1281, 0.8719, 0.1765], ["O", "18h", 0.1529, 0.8471, 0.9369]], "relaxed_in": "r²SCAN", "starting_structure": "a calculated one from the Alexandria database"}, "ground_state": {"method": "r²SCAN", "program": "dft", "energy_above_hull_meV_per_atom": 58, "magnetic_order": "ferrimagnetic", "kind_of_order_is_decided_in_this_method": false}, "notes_on_the_results": {"notes": ["Every transition is moved up by 1.37 eV, which makes the least direct gap 2.56 eV, as in HSE06. The band gap in HSE06 is 2.48 eV, and without a phonon or the flip of a spin nothing is absorbed between the two.", "The transition across r²SCAN's least direct gap, at Γ, is forbidden or nearly so: its Kane energy 2|p|²/m is under 0.01 eV. The first transition at that point whose mean Kane energy is 1 eV or more lies 1.73 eV higher.", "Direct absorption that is under 1 per μm, but can still matter in a thick piece, begins at the least direct gap of 2.56 eV.", "Some polarisation reaches 1 per μm at 2.85 eV, and at 3.28 eV all of them do, a spread of 0.43 eV. By axis, it is first reached at 2.85 eV across c and 3.28 eV along c.", "Up to 10 eV, the mean ε₂, smoothed by 0.1 eV, has peaks of 5.0 at 3.5 eV, 4.1 at 4.5 eV, 3.5 at 6.5 eV and 2.6 at 8.0 eV.", "The mean index rises by 0.2053 from 656 to 486 nm, for an Abbe number of 6.4, which doesn't count, since the crystal absorbs at or near those wavelengths.", "Sunlight (AM1.5G) offers 6.5 mA/cm² above the band gap of 2.48 eV, of which a film 500 nm thick on a mirror, with no reflection at its front, absorbs 3.1 by direct transitions. With only the radiative loss of a perfect absorber with that gap, a film's efficiency would be 6.1%. That is as uncertain as the absorption near the edge.", "The shift exceeds the gap that it corrects, so the strength of the absorption near the edge is uncertain. Where that absorption is strong, the index is uncertain too, even at long wavelengths. In a magnet one shift for all transitions is crude, and those within an ion's own shell, which colour many such crystals, are missing. With Pu, spin–orbit coupling could lower the edge by anything from almost nothing to about 1.2 eV, and no value from this spectrum is corrected for that. If p, d or f levels of Pu form a band edge, spin–orbit coupling mixes them, which can brighten a weak or forbidden transition, though not one that parity forbids, and can shrink the spread between polarisations. r²SCAN misplaces the f levels of Pu, so the transitions from or to them are unreliable.", "The order of its spins splits polarisations that the given structure makes alike, so the spread of the onsets is unsure, and the birefringence may owe something to that order.", "The remaining notes are on the crystal's structure and ground state.", "The ground state's moments on plutonium are the spins alone, without the orbital moments that spin–orbit coupling brings. The real moments on plutonium, and their order, may be quite different, or they may vanish.", "The magnetic order is undecided, since the lowest states are too close to rank with confidence."]}, "run_times": {"this_property": ["HSE06 single point with band energies, 2 runs (18 atoms, 3×3×3 k-mesh, bands at 5 k-points, spin-polarised): 5.4 to 5.5 min each on 16 vCPUs (Intel Xeon).", "PBEsol+U single point, 2 runs (18 atoms, 2×2×2 k-mesh, spin-polarised): 24 to 37 s each on 4 vCPUs (Intel Xeon).", "PBEsol+U search for the lowest filling of the orbitals (18 atoms, 2×2×2 k-mesh, spin-polarised, light settings): 22 s on 4 vCPUs (Intel Xeon).", "r²SCAN single point with independent-particle optics, 2 runs (18 atoms, 196 k-points, spin-polarised): 1.8 min (1 k-point for the optics, 61 empty bands) and 25 min (100 empty bands, k·p interpolation between the k-points) on 16 vCPUs (Intel Xeon).", "Together these used 10 vCPU-hours."]}}